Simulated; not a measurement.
{"formula": "CaPS4", "space_group": "P-1", "property": "relaxed structure and formation energy", "method": {"name": "r²SCAN+rVV10", "program": "dft", "known_error": "On layered crystals in our tests, it missed measured formation enthalpies by 0.08 eV per atom and volumes by 1.9% on average. Its competing phases and elements may have used any of our builds. Put on one zero, their energies agreed within 0.13 meV per atom in nine of ten, but about one magnetic run in fifty ended in another state."}, "notes": ["The hull is built from a list of measured and predicted phases of these elements, in the same method. Most of those were relaxed by a learned potential and then loosely by DFT, which in a few left the potential's cell as it was.", "A label such as S1 counts that element's sites, in the structure's order.", "The formation energy is relative to fcc Ca, black P (measured enthalpies usually start from red P or else from white P, which lies higher) and orthorhombic S₈.", "Our list of phases has no other structure of this formula, so none was compared.", "The gap in r²SCAN+rVV10 is typically 20 to 30% too narrow, by our tests."], "caution": "Some of these results are doubtful; see the notes after them.", "structure": {"cell": {"a": 6.355, "b": 6.76, "c": 7.559, "alpha": 95.67, "beta": 90.94, "gamma": 112.09}, "sites": [["Ca", "2i", 0.017, 0.2413, 0.3441], ["P", "2i", 0.1547, 0.824, 0.2344], ["S", "2i", 0.1424, 0.6367, 0.9807], ["S", "2i", 0.166, 0.2133, 0.7016], ["S", "2i", 0.2917, 0.6925, 0.4119], ["S", "2i", 0.3504, 0.1186, 0.1847]], "relaxed_in": "r²SCAN+rVV10", "before_relaxation": {"source": "a calculated one from the Alexandria database", "space_group": "P-1", "cell": {"a": 6.822, "b": 7.047, "c": 7.431, "alpha": 96.56, "beta": 98.07, "gamma": 94.57}, "sites": [["Ca", "2i", 0.0516, 0.2353, 0.3501], ["P", "2i", 0.1369, 0.7826, 0.2503], ["S", "2i", 0.1194, 0.6009, 0.9895], ["S", "2i", 0.1417, 0.15, 0.7177], ["S", "2i", 0.2466, 0.6204, 0.4455], ["S", "2i", 0.3257, 0.0009, 0.215]]}}, "values": {"formation_energy_eV_per_atom": -0.968, "energy_above_hull_meV_per_atom": 85, "cohesive_energy_eV_per_atom": 3.98, "band_gap_eV": 2.66, "gap_is_direct": false, "least_direct_gap_eV": 2.73, "density_g_per_cm3": 2.21, "volume_Å3_per_atom": 24.91, "magnetic_order": "none", "dimensions_of_bonding": 2, "is_polar": false, "nearest_neighbours_Å": {"P–S": 1.99, "S–S": 2.09, "Ca–S": 2.8}, "neighbours": {"Ca": "6 S at 2.80 to 2.95 Å [CaS₆ octahedron, angles 71 to 105°]", "P": "4 S (1 at 1.99, 2 at 2.03 and 1 at 2.17 Å)", "S1": "1 S at 2.09 Å, 1 P at 2.17 Å (S–S–P 98°) and 1 Ca at 2.95 Å", "S2": "1 P at 2.03 Å and 2 Ca at 2.83 and 2.90 Å", "S3": "1 P at 2.03 Å and 2 Ca at 2.84 and 2.88 Å", "S4": "1 P at 1.99 Å and 1 Ca at 2.80 Å"}, "shortest_distances_of_other_pairs_Å": {"Ca–P": 3.29}, "lowest_mixture_of_other_formulas": [{"formula": "Ca2P2S6", "space_group": "P2_1/c", "share_of_atoms": 0.833, "formation_energy_eV_per_atom": -1.264, "structure_is_from": "the Materials Project"}, {"formula": "S", "share_of_atoms": 0.167}], "energy_above_that_mixture_meV_per_atom": 85}, "notes_on_the_results": {"notes": ["A learned potential took the relaxation's first steps, and DFT finished it. Its relaxation looked for no distortion of lower symmetry, except any that an order of spins or orbitals brings. A separate calculation of its harmonic phonons, in the same method, gave an imaginary mode. That may mean that the crystal would distort at 0 K. These values are for the structure as given.", "The crystal's relaxation moved far from the starting structure.", "Through its 6 S, Ca shares edges with 2 Ca and 2 P, and corners with 2 P. Through its 4 S, P shares edges with 2 Ca, and corners with 2 Ca.", "The strongest bonds, judged by their lengths, form layers, and the shortest contact between those is S–S at 3.35 Å.", "No moments survive from a start with parallel spins.", "The band gap is indirect, from the zone-boundary point k = (0.5, 0, −0.5) to the zone-boundary point k = (0.5, 0, 0). The least direct gap lies at a point near k = (0.18, 0.26, −0.2). Here k is in the reciprocal axes of the conventional cell."]}, "run_times": {"relaxation_and_ground_state": ["The learned potential PET-MAD, first guess at the structure, which DFT may not use (12 atoms): 16 s on 4 vCPUs (AMD EPYC).", "r²SCAN+rVV10 single point (12 atoms, 36 k-points, spin-polarised): 16 s on 16 vCPUs (Intel Xeon).", "r²SCAN+rVV10 relaxation, 3 runs (12 atoms): from 14 s (40 k-points, 6 steps) to 26 s (36 k-points, 17 steps) on 16 vCPUs (AMD EPYC), summing to 57 s.", "r²SCAN+rVV10 single point with band energies, 3 runs (12 atoms, 40 k-points): from 8 s (bands at 45 k-points) to 14 s (bands at 75 k-points) on 16 vCPUs (AMD EPYC), summing to 36 s.", "Together these used 30 vCPU-minutes."]}}